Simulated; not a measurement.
{"formula": "Co2FeF6", "space_group": "P4_2/mnm", "property": "phonon spectrum", "method": {"name": "harmonic phonons by finite displacements in r²SCAN+U", "program": "The DFT code for the forces and phonopy 4.13 for the interpolation, with our own scripts for the force constants and sums", "known_error": "In our tests of r²SCAN on magnetic insulators, mostly with a U, the highest optical frequency at Γ, without any longitudinal shift, was typically 1% from the measured one and at worst 35% (17 crystals), and the entropy, which lacks the spins' part, up to 22% too low (4)."}, "notes": ["The force constants are from frozen waves at 6 distinct wavevectors, on a superlattice that is at least 9 Å across.", "The LO–TO splitting is from Born charges and ε∞ found by perturbation theory with PBEsol+U, on the crystal as relaxed in PBEsol+U, with a U of 3.32 eV on Co and 3.5 eV on Fe, so the longitudinal modes and the highest frequency are less sure than the rest.", "The optical frequencies at Γ are without the shift of the longitudinal modes.", "On a superlattice under 10 Å across the displacements may be off by 5% or more, since it has few of the long waves on which they rest.", "The sums over the modes are given whether or not the crystal survives to each temperature, and leave out anharmonicity, thermal expansion and the spins' part.", "An instability between the calculated wavevectors could be missed, as could a weak one to a uniform strain.", "The Debye temperature is that of a Debye spectrum with the same mean frequency, and can lie far from the usual one, which rests on the sound waves.", "The dispersion's lines are in the reciprocal axes of the conventional cell, and run from Γ up to the wave that doubles the primitive cell. A point with * is interpolated, which is least sure for the lowest branches, and can make a real mode imaginary. At ζ = 0 the longitudinal modes have their shift for that direction. On a superlattice under 10 Å across, a low mode with * can be off by half or more, as one was in our test of HfVGe.", "The remaining notes are on the crystal's structure and ground state.", "In our tests on five chlorides and bromides, the gap in r²SCAN with a U was up to 1.5 eV too narrow. We have tested no fluoride, whose gap may be several eV too narrow.", "r²SCAN+U can choose the wrong magnetic order, or give one to a crystal that really has none."], "structure": {"cell": {"a": 4.693, "c": 9.689}, "sites": [["Co", "4e", 0, 0, 0.3332], ["Fe", "2a", 0, 0, 0], ["F", "4f", 0.3043, 0.3043, 0], ["F", "8j", 0.3024, 0.3024, 0.3305]], "relaxed_in": "r²SCAN+U (U = 2.3 eV on Co and 2.5 eV on Fe)", "starting_structure": "a guess, made by putting other elements into another crystal's structure, and relaxing or resizing it with learned potentials"}, "values": {"has_imaginary_modes": false, "highest_frequency_cm-1": 528, "optical_frequencies_at_gamma_cm-1": [59, 100, 100, 103, 103, 123, 143, 151, 151, 153, 155, 155, 177, 177, 193, 207, 208, 215, 215, 215, 220, 220, 221, 257, 259, 263, 263, 272, 272, 314, 314, 317, 317, 343, 363, 364, 373, 376, 382, 383, 389, 389, 401, 401, 413, 413, 468, 475, 484, 489, 512], "highest_longitudinal_frequency_at_gamma_cm-1": 527, "frequencies_at_zone_boundary_cm-1": {"Z": [49, 49, 51, 51, 86, 86, 113, 113, 135, 135, 157, 157, 160, 160, 172, 172, 176, 176, 178, 178, 191, 191, 217, 217, 254, 254, 255, 255, 276, 276, 276, 276, 294, 294, 329, 329, 365, 365, 374, 374, 378, 378, 386, 386, 406, 406, 410, 410, 468, 468, 490, 490, 506, 506], "M": [67, 67, 95, 95, 104, 104, 112, 112, 131, 131, 136, 136, 140, 140, 146, 146, 153, 153, 175, 175, 229, 229, 232, 232, 247, 247, 250, 250, 265, 265, 315, 315, 326, 326, 329, 329, 338, 338, 350, 350, 362, 362, 388, 388, 400, 400, 411, 411, 476, 476, 479, 479, 483, 483], "A": [76, 76, 84, 84, 92, 92, 131, 131, 140, 140, 150, 150, 153, 153, 154, 154, 156, 156, 161, 161, 189, 189, 191, 191, 271, 271, 279, 279, 292, 292, 299, 299, 304, 304, 331, 331, 341, 341, 354, 354, 360, 360, 386, 386, 404, 404, 408, 408, 474, 474, 479, 479, 485, 485], "X": [98, 98, 109, 109, 122, 122, 122, 122, 127, 127, 138, 138, 160, 160, 170, 170, 172, 172, 187, 187, 196, 196, 196, 196, 255, 255, 262, 262, 264, 264, 273, 273, 313, 313, 316, 316, 337, 337, 342, 342, 356, 356, 389, 389, 422, 422, 424, 424, 474, 474, 480, 480, 524, 524], "R": [104, 104, 104, 104, 122, 122, 123, 123, 124, 124, 156, 156, 163, 163, 171, 171, 181, 181, 181, 181, 184, 184, 188, 188, 239, 239, 245, 245, 286, 286, 299, 299, 304, 304, 309, 309, 342, 342, 344, 344, 350, 350, 404, 404, 407, 407, 425, 425, 459, 459, 506, 506, 512, 512]}, "dispersion_cm-1": {"(ζ, 0, 0)": {"ζ = 0": [0, 0, 0, 59, 100, 100, 103, 104, 123, 143, 151, 151, 153, 155, 158, 177, 193, 207, 208, 212, 215, 215, 219, 220, 220, 221, 257, 259, 263, 263, 272, 274, 314, 314, 317, 317, 343, 363, 364, 373, 376, 382, 383, 389, 390, 401, 401, 413, 468, 475, 484, 489, 512, 527], "ζ = 1/4*": [50, 74, 83, 92, 100, 104, 114, 119, 123, 137, 140, 147, 152, 165, 165, 173, 177, 180, 198, 202, 202, 206, 214, 216, 235, 241, 258, 267, 268, 268, 270, 272, 313, 314, 321, 324, 341, 342, 343, 345, 350, 370, 378, 403, 405, 408, 437, 439, 461, 462, 482, 488, 517, 527], "ζ = 1/2": [98, 98, 109, 109, 122, 122, 122, 122, 127, 127, 138, 138, 160, 160, 170, 170, 172, 172, 187, 187, 196, 196, 196, 196, 255, 255, 262, 262, 264, 264, 273, 273, 313, 313, 316, 316, 337, 337, 342, 342, 356, 356, 389, 389, 422, 422, 424, 424, 474, 474, 480, 480, 524, 524]}, "(ζ, ζ, 0)": {"ζ = 0": [0, 0, 0, 59, 100, 100, 103, 104, 123, 143, 151, 151, 153, 155, 158, 177, 193, 207, 208, 212, 215, 215, 219, 220, 220, 221, 257, 259, 263, 263, 272, 274, 314, 314, 317, 317, 343, 363, 364, 373, 376, 382, 383, 389, 390, 401, 401, 413, 468, 475, 484, 489, 512, 527], "ζ = 1/4*": [40, 70, 95, 100, 105, 116, 122, 126, 130, 141, 141, 148, 152, 153, 154, 164, 172, 172, 182, 188, 189, 195, 232, 236, 236, 242, 257, 263, 264, 264, 274, 299, 314, 315, 320, 323, 330, 337, 349, 358, 362, 367, 384, 389, 401, 413, 431, 433, 458, 461, 487, 491, 500, 521], "ζ = 1/2": [67, 67, 95, 95, 104, 104, 112, 112, 131, 131, 136, 136, 140, 140, 146, 146, 153, 153, 175, 175, 229, 229, 232, 232, 247, 247, 250, 250, 265, 265, 315, 315, 326, 326, 329, 329, 338, 338, 350, 350, 362, 362, 388, 388, 400, 400, 411, 411, 476, 476, 479, 479, 483, 483]}, "(0, 0, ζ)": {"ζ = 0": [0, 0, 0, 59, 100, 100, 103, 103, 123, 143, 151, 151, 153, 155, 155, 177, 177, 193, 207, 208, 215, 215, 215, 220, 220, 221, 258, 259, 263, 263, 272, 272, 314, 314, 317, 317, 361, 364, 373, 376, 382, 383, 389, 389, 401, 401, 413, 413, 468, 475, 484, 484, 495, 512], "ζ = 1/4*": [25, 25, 57, 67, 76, 76, 108, 125, 125, 151, 151, 156, 159, 159, 164, 165, 176, 176, 186, 195, 195, 211, 220, 225, 238, 238, 250, 264, 264, 272, 272, 280, 303, 303, 325, 325, 359, 369, 374, 374, 378, 382, 387, 387, 403, 403, 412, 412, 465, 475, 483, 490, 499, 511], "ζ = 1/2": [49, 49, 51, 51, 86, 86, 113, 113, 135, 135, 157, 157, 160, 160, 172, 172, 176, 176, 178, 178, 191, 191, 217, 217, 254, 254, 255, 255, 276, 276, 276, 276, 294, 294, 329, 329, 365, 365, 374, 374, 378, 378, 386, 386, 406, 406, 410, 410, 468, 468, 490, 490, 506, 506]}}, "density_of_states": {"bin_width_cm-1": 40, "percent_of_modes": [0, 3, 10, 14, 14, 5, 10, 8, 11, 5, 8, 4, 6, 1]}, "mean_frequency_cm-1": 266, "mean_frequency_by_element_cm-1": {"Co": 220, "Fe": 219, "F": 289}, "debye_temperature_of_the_mean_frequency_K": 511, "widest_gap_cm-1": 0, "zero_point_energy_meV_per_atom": 49.5, "vibrational_free_energy_meV_per_atom": {"50 K": 49, "100 K": 47, "200 K": 36, "298 K": 16, "600 K": -87, "1000 K": -280}, "vibrational_entropy_J_per_K_mol_atoms": {"50 K": 1.4, "100 K": 6.0, "200 K": 16.0, "298 K": 23.9, "600 K": 39.9, "1000 K": 52.3}, "isochoric_heat_capacity_J_per_K_mol_atoms": {"50 K": 3.6, "100 K": 10.2, "200 K": 18.2, "298 K": 21.4, "600 K": 23.9, "1000 K": 24.6}, "isochoric_specific_heat_at_298_K_J_per_g_K": 0.668, "mean_on_site_force_constant_N_per_m": {"Co": 208, "Fe": 194, "F": 113}, "rms_displacement_along_one_axis_at_298_K_Å": {"Co": 0.081, "Fe": 0.082, "F": 0.109}, "rms_displacement_along_one_axis_at_0_K_Å": {"Co": 0.041, "Fe": 0.042, "F": 0.064}, "rms_displacement_by_axis_at_298_K_Å": {"Co": {"c": 0.073, "perpendicular to c": 0.085}, "Fe": {"c": 0.074, "perpendicular to c": 0.086}, "F": {"c": 0.091, "perpendicular to c": 0.117}}}, "ground_state": {"method": "r²SCAN+U", "program": "dft", "energy_above_hull_meV_per_atom": 2, "magnetic_order": "antiferromagnetic"}, "notes_on_the_results": {"notes": ["The zone's boundary is listed only where a wave doubles the cell. The softest mode there has 41% of its kinetic energy on Co, 39% on F and 20% on Fe, and moves the atoms mostly perpendicular to c.", "The spectrum has no gap wider than 6 cm⁻¹.", "The forces are those of its calculated antiferromagnetic order at 0 K."]}, "run_times": {"this_property": ["r²SCAN+U single point (18 atoms, 64 k-points, spin-polarised): 55 s on 4 vCPUs (Intel Xeon).", "r²SCAN+U single point, 41 runs (spin-polarised): from 46 s (18 atoms, 64 k-points) to 4.0 min (36 atoms, 32 k-points) on 16 vCPUs, summing to 90 min.", "PBEsol+U single point, 5 runs (18 atoms, spin-polarised): from 18 s (32 k-points, light settings) to 55 s (192 k-points) on 4 vCPUs (Intel Xeon), summing to 2.9 min.", "PBEsol+U search for the lowest filling of the orbitals, 2 runs (18 atoms, 18 k-points, spin-polarised, light settings): 18 s to 2.9 min each on 4 vCPUs.", "PBEsol+U relaxation (18 atoms, 75 k-points, spin-polarised, 5 steps): 17 s on 16 vCPUs (Intel Xeon).", "PBEsol+U single point with band energies, 2 runs (18 atoms, 192 k-points, spin-polarised): 11 s (bands at 87 k-points) and 13 s (bands at 23 k-points) on 16 vCPUs.", "PBEsol+U DFPT permittivity and Born charges with their ground state (18 atoms, 64 k-points, further k-points of its own for the field's response, spin-polarised): 3.5 min on 16 vCPUs (Intel Xeon).", "phonopy, phonon spectrum and thermal properties from given force constants (18 atoms): 4 s on 4 vCPUs (AMD EPYC).", "phonopy, phonon density of states from given force constants (18 atoms): 2 s on 4 vCPUs (AMD EPYC).", "phonopy, phonon dispersion from given force constants (18 atoms): 2 s on 4 vCPUs (AMD EPYC).", "Together these used 25 vCPU-hours."]}}